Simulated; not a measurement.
{"formula": "YNbO4", "space_group": "P2/c", "property": "Seebeck coefficient against doping and temperature", "of": {"carriers": "electrons"}, "method": {"name": "Boltzmann equation at a constant relaxation time, on r²SCAN's bands with spin–orbit coupling", "program": "The DFT code and BoltzTraP2 26.3.1", "known_error": "In our only tests with gaps over 1 eV in r²SCAN, on three oxides and TiCoSb, whose gaps reach 2.2 eV, it fell short of all 14 measured coefficients, typically by a third."}, "notes": ["BoltzTraP2 interpolated the bands from 228 k-points that symmetry leaves distinct, and misses further points near the edges by about 1 meV.", "Each mass is that of one parabolic band with as many electrons and the same conductivity or Seebeck coefficient.", "The values without an axis are for grains of all orientations side by side. In so low a symmetry the axes are the conductivity's principal ones, which are found anew at each doping and temperature.", "While one sign of carrier conducts, the coefficient depends on how the relaxation time changes with energy, and not on its length. The second set of values has scattering in proportion to the density of states, which in doped crystals missed measurements by more, nearly always falling short, and sometimes had the wrong sign.", "Doping only moves the Fermi level in the static crystal's bands, which is crude at 10²¹ per cm³. Phonon drag and polarons are left out, and whether the crystal can be so doped or so heated isn't calculated.", "The remaining notes are on the crystal's structure and ground state.", "In a wide-gap oxide of Ti, V, Nb, Ta, Mo or W, the gap in r²SCAN is typically 0 to 15% below the measured edge of absorption, by our tests."], "caution": "Some of these results are doubtful; see the notes after them.", "structure": {"cell": {"a": 5.106, "b": 5.43, "c": 5.313, "beta": 95.66}, "sites": [["Y", "2e", 0, 0.2408, 0.25], ["Nb", "2f", 0.5, 0.7039, 0.25], ["O", "4g", 0.2533, 0.0792, 0.5948], ["O", "4g", 0.2639, 0.4401, 0.9802]], "relaxed_in": "r²SCAN", "starting_structure": "a calculated one from the Alexandria database"}, "values": {"net_doping_per_cm3": [1e+18, 1e+19, 1e+20, 1e+21], "seebeck_coefficient_microvolt_per_K": {"300 K": [-653, -456, -262, -97], "600 K": [-746, -547, -350, -165], "900 K": [-796, -598, -400, -207]}, "seebeck_coefficient_with_scattering_by_density_of_states_microvolt_per_K": {"300 K": [-590, -393, -201, -40], "600 K": [-681, -482, -286, -101], "900 K": [-738, -539, -342, -152]}, "seebeck_coefficient_by_axis_microvolt_per_K": {"best conducting": {"300 K": [-652, -454, -260, -99], "600 K": [-749, -551, -354, -170], "900 K": [-797, -599, -401, -208]}, "second": {"300 K": [-654, -457, -263, -93], "600 K": [-746, -548, -351, -167], "900 K": [-807, -609, -412, -222]}, "third": {"300 K": [-655, -457, -263, -98], "600 K": [-738, -539, -342, -152], "900 K": [-778, -580, -382, -185]}}, "conductivity_over_relaxation_time_1e18_per_ohm_m_s": {"300 K": [0.012, 0.12, 1.2, 9.7], "600 K": [0.0086, 0.085, 0.84, 7.2], "900 K": [0.0063, 0.063, 0.62, 5.6]}, "conductivity_over_relaxation_time_by_axis_1e18_per_ohm_m_s": {"best conducting": {"300 K": [0.017, 0.17, 1.7, 14], "600 K": [0.012, 0.12, 1.2, 10], "900 K": [0.0092, 0.091, 0.9, 8.2]}, "second": {"300 K": [0.01, 0.1, 1.0, 8.4], "600 K": [0.0073, 0.073, 0.72, 6.1], "900 K": [0.0055, 0.055, 0.55, 5.0]}, "third": {"300 K": [0.0086, 0.086, 0.84, 7.1], "600 K": [0.0061, 0.061, 0.6, 5.1], "900 K": [0.0042, 0.042, 0.41, 3.6]}}, "fermi_level_above_the_conduction_band_bottom_eV": {"300 K": [-0.13, -0.07, -0.01, 0.08], "600 K": [-0.33, -0.21, -0.09, 0.05], "900 K": [-0.56, -0.38, -0.2, -0.01]}, "conductivity_mass_in_electron_masses": {"300 K": [2.4, 2.4, 2.4, 2.9], "600 K": [3.3, 3.3, 3.4, 3.9], "900 K": [4.5, 4.5, 4.5, 5.0]}, "seebeck_mass_in_electron_masses": {"300 K": [3.5, 3.5, 3.5, 3.5], "600 K": [3.5, 3.5, 3.5, 3.5], "900 K": [3.5, 3.5, 3.5, 3.4]}, "highest_power_factor_over_relaxation_time_1e10_W_per_m_K2_s": {"300 K": 11, "600 K": 20, "900 K": 24}, "doping_at_that_power_factor_per_cm3": {"300 K": 4e+20, "600 K": 9e+20, "900 K": 1e+21}, "seebeck_coefficient_at_that_power_factor_microvolt_per_K": {"300 K": -153, "600 K": -173, "900 K": -207}, "gap_of_these_bands_eV": 3.88}, "ground_state": {"method": "r²SCAN", "program": "dft", "energy_above_hull_meV_per_atom": 0, "magnetic_order": "none"}, "notes_on_the_results": {"notes": ["The bands have a gap of 3.88 eV, against a gap of 3.88 eV without spin–orbit coupling.", "Within 0.3 eV of their bottom, the conduction bands have minima at a point near k = (0.36, 0.5, 0.32) (2 valleys). Here k is in the reciprocal axes of the conventional cell. Valleys with a barrier of under 15 meV between them count as one.", "The highest power factor is sought among the dopings of 10¹⁷ to 10²¹ per cm³ that give the coefficient the carriers' own sign, and leave the Fermi level within 0.5 eV of the gap. At 900 K it is still rising at one of those limits."]}, "run_times": {"this_property": ["r²SCAN+SOC single point with band energies, 3 runs (12 atoms, 72 k-points): from 7 s (bands at 12 k-points) to 27 s (bands at 169 k-points) on 16 vCPUs (AMD EPYC), summing to 51 s.", "BoltzTraP2, band interpolation and Boltzmann transport (12 atoms, 11 bands, 228 irreducible k-points): 9 s on 4 vCPUs (AMD EPYC).", "BoltzTraP2, band interpolation and search for valleys (12 atoms, 11 bands, 228 irreducible k-points): 4 s on 4 vCPUs (AMD EPYC).", "Together these used 14 vCPU-minutes."]}}